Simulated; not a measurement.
{"formula": "NaAu(IO3)4", "space_group": "P1", "property": "effective masses", "method": {"name": "r²SCAN without spin–orbit coupling or phonons, as the bare bands' conductivity masses, averaged over each edge's carriers at 300 K", "program": "The DFT code and BoltzTraP2 26.3.1"}, "notes": ["A carrier's mass is the harmonic mean over directions.", "The distance to the next band is the least at one k-point, among the states within 0.1 eV of the edge.", "Spin–orbit coupling on its heavy atoms can change the masses markedly.", "Coordinates of k are in the reciprocal axes of the conventional cell.", "The remaining notes are on the crystal's structure and ground state.", "A real form can lie above another if it is made at high pressure or temperature. DFT can also misrank two forms, as r²SCAN puts rutile above anatase, and hcp Co above bcc.", "In our tests on compounds of Rh, Ir, Pd, Pt or Au with oxygen or a halogen, the gap in r²SCAN was typically 30 to 50% narrower than HSE06's, which may itself be too wide."], "caution": "Some of these results are doubtful; see the notes after them.", "values": {"electron_mass_mₑ": 4.9, "electron_masses_by_direction_mₑ": {"at 6° from c": 2.1, "at 15° from [110]": 9.8, "at 15° from [1−10]": 32}, "electron_density_of_states_mass_mₑ": 8.1, "effective_density_of_conduction_states_at_300_K_per_cm3": 5.8e+20, "conduction_bottom_at": "zone-boundary point k = (0.5, 0, −0.5)", "distance_to_the_next_conduction_band_eV": 1.18, "hole_mass_mₑ": 7.3, "hole_masses_by_direction_mₑ": {"at 6° from c": 4.0, "at 2° from the normal to the ac plane": 8.3, "at 12° from a": 22}, "hole_density_of_states_mass_mₑ": 13, "effective_density_of_valence_states_at_300_K_per_cm3": 1.2e+21, "valence_top_at": "near k = (−0.36, 0.58, 0.29)", "distance_to_the_next_valence_band_eV": 0.02}, "structure": {"cell": {"a": 5.56, "b": 7.022, "c": 8.223, "alpha": 106.17, "beta": 95.71, "gamma": 110.17}, "sites": [["Na", "1a", -0.0083, -0.007, 0.0094], ["Au", "1a", 0.2297, 0.0044, 0.464], ["I", "1a", 0.3263, 0.6311, 0.1607], ["I", "1a", 0.331, 0.7065, 0.6967], ["I", "1a", 0.6397, 0.3518, 0.8476], ["I", "1a", 0.708, 0.3058, 0.3309], ["O", "1a", 0.0369, 0.382, 0.0881], ["O", "1a", 0.089, 0.7833, 0.5749], ["O", "1a", 0.1112, 0.7863, 0.2296], ["O", "1a", 0.1803, 0.7228, 0.8811], ["O", "1a", 0.3134, 0.233, 0.691], ["O", "1a", 0.3508, 0.2209, 0.3452], ["O", "1a", 0.4657, 0.6452, 0.3725], ["O", "1a", 0.4893, 0.3127, 0.0283], ["O", "1a", 0.6051, 0.9645, 0.7715], ["O", "1a", 0.6492, 0.6214, 0.8821], ["O", "1a", 0.7081, 0.046, 0.221], ["O", "1a", 0.8456, 0.3395, 0.5509]], "relaxed_in": "r²SCAN", "starting_structure": "a measured one from the Crystallography Open Database"}, "ground_state": {"method": "r²SCAN", "program": "dft", "energy_above_hull_meV_per_atom": 7, "magnetic_order": "none"}, "notes_on_the_results": {"notes": ["HSE06 puts the valence top at Γ, so the holes' masses may differ from these.", "The remaining notes are on the crystal's structure and ground state.", "The crystal lies 7 meV per atom above another structure of this formula, a measured one (COD 4336341) in space group P2_1/c."], "on_the_method": {"known_error": "We have no test on bands as narrow as its electrons' and holes', whose masses depend strongly on the functional, and whose real carriers often hop as small polarons."}}, "run_times": {"this_property": ["r²SCAN single point with band energies, 5 runs (18 atoms, 48 k-points): from 13 s (bands at 27 k-points) to 40 s (bands at 320 k-points) on 16 vCPUs (AMD EPYC), summing to 2.5 min.", "r²SCAN single point with band energies (18 atoms, 48 k-points, bands at 1 k-point): 26 s on 4 vCPUs (AMD EPYC).", "BoltzTraP2, band interpolation and Boltzmann transport (18 atoms, 6 bands, 402 irreducible k-points): 10 s on 4 vCPUs (AMD EPYC).", "Together these used 43 vCPU-minutes."]}}